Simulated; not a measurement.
{"formula": "Gd3FeO6", "space_group": "Cmc2_1", "property": "band gap and magnetic moments under pressure", "method": {"name": "r²SCAN+U (U = 2.5 eV on Fe), from cells of slightly less and more volume with the shape and atoms relaxed, at 0 K", "program": "dft", "known_error": "In our tests of r²SCAN on nine mostly stiff crystals without moments, the gap's dE/d ln V was on average 1.0 eV from the measured one and its dE/dP 7 meV per GPa, though a soft crystal's error per GPa can be many times that, and those tests say nothing of a magnet's slopes."}, "notes": ["The remaining notes are on the crystal's structure and ground state.", "In our tests on oxides, the gap in r²SCAN with a U missed measured ones by 0.5 eV on average, and was about as often too wide as too narrow.", "r²SCAN+U can choose the wrong magnetic order, or give one to a crystal that really has none."], "caution": "Some of these results are doubtful; see the notes after them.", "values": {"gap_slope_with_pressure_meV_per_GPa": null, "gap_slope_with_log_volume_eV": null, "least_direct_gap_slope_with_log_volume_eV": 1.57, "log_moment_slope_with_log_volume": 0.03, "hydrostatic_bulk_modulus_GPa": 142}, "structure": {"cell": {"a": 8.974, "b": 11.26, "c": 5.505}, "sites": [["Gd", "4a", 0, 0.1031, 0], ["Gd", "8b", 0.1927, 0.3943, 0.0451], ["Fe", "4a", 0, 0.3081, 0.5762], ["O", "4a", 0, 0.284, 0.2372], ["O", "4a", 0, 0.4605, 0.7251], ["O", "8b", 0.1571, 0.2372, 0.7536], ["O", "8b", 0.1603, 0.0152, 0.2734]], "relaxed_in": "r²SCAN+U (U = 2.5 eV on Fe)", "starting_structure": "a calculated one from the Materials Project"}, "ground_state": {"method": "r²SCAN+U", "program": "dft", "energy_above_hull_meV_per_atom": 9, "band_gap_eV": 3.22, "magnetic_order": "ferrimagnetic", "kind_of_order_is_decided_in_this_method": false}, "notes_on_the_results": {"notes": ["With 2% less and more volume (steps of 0.02 in ln V), and the shape and atoms relaxed, in the same magnetic order, the pressure changes by +2.97 and −2.71 GPa, which is a bulk modulus of 142 GPa. Each 1% of volume changes a by 0.36%, b by 0.39% and c by 0.25%.", "The r²SCAN+U gap changes by −38 meV when squeezed and by +12 meV when stretched. Those make no single slope, as the top of the valence bands moves to another k-point when stretched. The squeezed side alone gives a dE/d ln V of 1.90 eV and the stretched side 0.58, and neither counts as a result.", "The least direct gap changes by −34 meV when squeezed and by +29 meV when stretched, so its dE/d ln V is 1.57 eV and its dE/dP is −11.1 meV per GPa.", "The integral of the spin density's size, which is 2.61 μB per atom, changes by −0.07% when squeezed and by +0.06% when stretched, so d ln m/d ln V is 0.03. The net moment doesn't change.", "The remaining notes are on the crystal's structure and ground state.", "The magnetic order is undecided, since the lowest states are too close to rank with confidence.", "The gap depends on the order: in r²SCAN+U and on the same k-points, another state, with opposed spins and no net moment, has a gap that is 0.09 eV wider."]}, "run_times": {"this_property": ["r²SCAN+U relaxation in a fixed cell, 7 runs (20 atoms, 147 k-points, spin-polarised): from 61 s (2 steps) to 2.0 min (5 steps) on 16 vCPUs (AMD EPYC), summing to 11 min.", "r²SCAN+U single point with band energies, 3 runs (20 atoms, 147 k-points, spin-polarised): from 42 s (bands at 29 k-points) to 58 s (bands at 55 k-points) on 16 vCPUs (AMD EPYC), summing to 2.5 min.", "Together these used 3.6 vCPU-hours."]}}